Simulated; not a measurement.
{"formula": "Mg8Sn2Bi", "space_group": "C2/m", "property": "electric field gradients and quadrupole couplings", "method": {"name": "r²SCAN", "program": "dft", "known_error": "In our tests on 74 crystals, 83 quadrupole couplings of various elements lay typically 10% from the measured ones, and within 25% four times in five, though small ones can be far off."}, "notes": ["The gradients are for atoms at rest. Vzz is the tensor's principal value of largest size. A coupling is the size of eQVzz/h, for the isotope's tabulated quadrupole moment Q (Stone, IAEA, INDC(NDS)-0833, 2021, and for Bi arXiv:2503.19488). A site's number counts its element's sites in the structure's order. The gradients are calculated with harder PAW data than usual, which can change the gradients at elements other than Bi by about a tenth.", "Spin–orbit coupling is left out, which can move the gradients at and beside Sn and Bi. In our tests it moved some heavy elements' by next to nothing, and Bi's in Bi₂Se₃ by over half."], "caution": "Some of these results are doubtful; see the notes after them.", "structure": {"cell": {"a": 16.564, "b": 4.518, "c": 7.32, "beta": 107.64}, "sites": [["Mg", "4i", 0.093, 0, 0.4744], ["Mg", "4i", 0.1763, 0, 0.9245], ["Mg", "4i", 0.3387, 0, 0.7579], ["Mg", "4i", 0.4662, 0, 0.2705], ["Sn", "4i", 0.2939, 0, 0.3158], ["Bi", "2a", 0, 0, 0]], "relaxed_in": "r²SCAN", "starting_structure": "a calculated one from the Alexandria database"}, "values": {"sites": {"Mg1": {"Vzz_1e21_V_per_m2": 0.43, "asymmetry": 0.73, "isotope": "25Mg", "quadrupole_coupling_size_MHz": 2.06, "highest_NQR_line_MHz": 0.57}, "Mg2": {"Vzz_1e21_V_per_m2": 0.68, "asymmetry": 0.28, "isotope": "25Mg", "quadrupole_coupling_size_MHz": 3.28, "highest_NQR_line_MHz": 0.968}, "Mg3": {"Vzz_1e21_V_per_m2": 0.72, "asymmetry": 0.83, "isotope": "25Mg", "quadrupole_coupling_size_MHz": 3.46, "highest_NQR_line_MHz": 0.942}, "Mg4": {"Vzz_1e21_V_per_m2": -0.68, "asymmetry": 0.46, "isotope": "25Mg", "quadrupole_coupling_size_MHz": 3.26, "highest_NQR_line_MHz": 0.941}, "Sn": {"Vzz_1e21_V_per_m2": -6.94, "asymmetry": 0.85}, "Bi": {"Vzz_1e21_V_per_m2": 23.3, "asymmetry": 0.03, "Vzz_axis": "towards a neighbouring Mg", "isotope": "209Bi", "quadrupole_coupling_size_MHz": 238, "highest_NQR_line_MHz": 39.6}}}, "ground_state": {"method": "r²SCAN", "program": "dft", "energy_above_hull_meV_per_atom": 118, "magnetic_order": "none"}, "notes_on_the_results": {"notes": ["By Löwdin's projections, Bi's p orbital along the axis of Vzz holds 1.48 electrons, and the two across it 1.55 each on average. These counts move charge from anions to cations, so they compare only between sites with like neighbours, and to about 0.03 electron. In our tests an imbalance of under 0.2 electron followed the gradient poorly.", "At Mg1, Mg2, Mg3, Mg4 and Sn, a coarser mesh of k-points may change the gradient by up to a quarter, or by 0.04 × 10²¹ V/m² where it is small.", "Where the asymmetry is near 1, Vzz's sign and axis say little."]}, "run_times": {"this_property": ["r²SCAN single point with electric field gradients, 2 runs (11 atoms, 800 eV cutoff): 28 s (384 k-points) and 44 s (768 k-points) on 16 vCPUs (AMD EPYC).", "r²SCAN single point (11 atoms, 384 k-points): 18 s on 16 vCPUs (AMD EPYC).", "Together these used 24 vCPU-minutes."]}}